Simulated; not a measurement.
{"formula": "TiTaGe2Sb2", "space_group": "P4mm", "property": "electric field gradients and quadrupole couplings", "method": {"name": "r²SCAN", "program": "dft", "known_error": "In our tests on 74 crystals, 83 quadrupole couplings of various elements lay typically 10% from the measured ones, and within 25% four times in five, though small ones can be far off."}, "notes": ["The gradients are for atoms at rest. Vzz is the tensor's principal value of largest size. A coupling is the size of eQVzz/h, for the isotope's tabulated quadrupole moment Q (Stone, IAEA, INDC(NDS)-0833, 2021). A site's number counts its element's sites in the structure's order.", "Spin–orbit coupling is left out, which can move the gradients at and beside Ta and Sb. In our tests it moved some heavy elements' by next to nothing, and Bi's in Bi₂Se₃ by over half."], "caution": "Some of these results are doubtful; see the notes after them.", "values": {"sites": {"Ti": {"Vzz_1e21_V_per_m2": -2.37, "asymmetry": 0.0, "isotope": "49Ti", "quadrupole_coupling_size_MHz": 14.2, "highest_NQR_line_MHz": 3.03}, "Ta": {"Vzz_1e21_V_per_m2": -15.5, "asymmetry": 0.0, "isotope": "181Ta", "quadrupole_coupling_size_MHz": 1192, "highest_NQR_line_MHz": 255}, "Ge": {"Vzz_1e21_V_per_m2": -13.6, "asymmetry": 0.02, "isotope": "73Ge", "quadrupole_coupling_size_MHz": 64.4, "highest_NQR_line_MHz": 10.7}, "Sb1": {"Vzz_1e21_V_per_m2": 1.26, "asymmetry": 0.0, "Vzz_axis": "along c (towards a neighbouring Ti)", "isotope": "121Sb", "quadrupole_coupling_size_MHz": 16.6, "highest_NQR_line_MHz": 4.97}, "Sb2": {"Vzz_1e21_V_per_m2": 11.1, "asymmetry": 0.0, "Vzz_axis": "along c (towards a neighbouring Ta)", "isotope": "121Sb", "quadrupole_coupling_size_MHz": 146, "highest_NQR_line_MHz": 43.7}}}, "structure": {"cell": {"a": 3.712, "c": 8.223}, "sites": [["Ti", "1a", 0, 0, 0], ["Ta", "1b", 0.5, 0.5, 0.4923], ["Ge", "2c", 0.5, 0, 0.2449], ["Sb", "1a", 0, 0, 0.6365], ["Sb", "1b", 0.5, 0.5, 0.865]], "relaxed_in": "r²SCAN", "starting_structure": "a calculated one from the Open Quantum Materials Database"}, "ground_state": {"method": "r²SCAN", "program": "dft", "energy_above_hull_meV_per_atom": 4, "magnetic_order": "none"}, "notes_on_the_results": {"notes": ["By Löwdin's projections, Sb1's p orbital along the axis of Vzz holds 1.14 electrons, and the two across it 1.13 each on average; Sb2's p orbital along the axis of Vzz holds 1.10 electrons, and the two across it 1.19 each on average. These counts move charge from anions to cations, so they compare only between sites with like neighbours, and to about 0.03 electron. In our tests an imbalance of under 0.2 electron followed the gradient poorly.", "At Ti, Ta and Ge, a coarser mesh of k-points may change the gradient by up to a quarter, or by 0.04 × 10²¹ V/m² where it is small."]}, "run_times": {"this_property": ["r²SCAN single point with electric field gradients (6 atoms, 3,388 k-points): 19 s on 16 vCPUs (AMD EPYC).", "r²SCAN single point with electric field gradients (6 atoms, 1,620 k-points): 29 s on 4 vCPUs (AMD EPYC).", "r²SCAN single point (6 atoms, 768 k-points): 22 s on 4 vCPUs (AMD EPYC).", "Together these used 8.5 vCPU-minutes."]}}